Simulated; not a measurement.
{"formula": "Ca3Ga5", "space_group": "Cmcm", "property": "Seebeck coefficient against doping and temperature", "of": {"carriers": "holes"}, "method": {"name": "Boltzmann equation at a constant relaxation time, on HSE06's bands with spin–orbit coupling, as our own script fitted them to its levels and r²SCAN's", "program": "The DFT code and BoltzTraP2 26.3.1", "known_error": "In our tests on five undoped semimetals at 300 K, it had the wrong sign in two, and missed the measured coefficients by 8 to 79 μV/K, while it gave another, Fe₂VAl, a false gap of about 1 eV. In later tests with the DFT code on ScAs and WSi₂, whose bands overlap by over 1 eV, it had the right signs, and missed their small coefficients by up to 7 μV/K. Our only test on a doped crystal whose bands overlap by over 0.1 eV in r²SCAN was Cu₃SbSe₄, which is really a semiconductor, and there it missed measured coefficients by up to 370 μV/K. Our checks add no k-points between the lines that a note describes, so a value can occasionally be off by several times what they show, above all where many bands cross near an edge, as in a supercell."}, "notes": ["Each mass is that of one parabolic band with as many holes and the same conductivity or Seebeck coefficient. Those are of the holes alone, and count the undoped crystal's own among them.", "The values without an axis are for grains of all orientations side by side.", "While one sign of carrier conducts, the coefficient depends on how the relaxation time changes with energy, and not on its length. The second set of values has scattering in proportion to the density of states, which in doped crystals missed measurements by more, nearly always falling short, and sometimes had the wrong sign. Among undoped semimetals it had the measured sign in CoSi, NbP, NbAs, TaAs and ScAs, but on r²SCAN's bands not in Fe₂VAl.", "Doping only moves the Fermi level in the static crystal's bands, which is crude at 10²¹ per cm³. Phonon drag and polarons are left out, and whether the crystal can be so doped or so heated isn't calculated."], "caution": "Some of these results are doubtful; see the notes after them.", "values": {"net_doping_per_cm3": [1e+18, 1e+19, 1e+20, 1e+21], "seebeck_coefficient_microvolt_per_K": {"300 K": [5, 5, 5, 3], "600 K": [11, 11, 11, 9], "900 K": [17, 17, 17, 14]}, "seebeck_coefficient_with_scattering_by_density_of_states_microvolt_per_K": {"300 K": [3, 3, 3, 2], "600 K": [6, 6, 6, 4], "900 K": [10, 10, 10, 4]}, "seebeck_coefficient_by_axis_microvolt_per_K": {"a": {"300 K": [3, 3, 3, 0], "600 K": [7, 7, 7, 3], "900 K": [12, 12, 11, 7]}, "b": {"300 K": [3, 3, 4, 5], "600 K": [7, 7, 8, 11], "900 K": [11, 11, 12, 15]}, "c": {"300 K": [12, 12, 12, 10], "600 K": [24, 24, 24, 21], "900 K": [34, 34, 34, 30]}}, "conductivity_over_relaxation_time_1e18_per_ohm_m_s": {"300 K": [200, 200, 200, 210], "600 K": [200, 200, 200, 210], "900 K": [190, 190, 200, 210]}, "conductivity_over_relaxation_time_by_axis_1e18_per_ohm_m_s": {"a": {"300 K": [360, 360, 360, 360], "600 K": [350, 350, 350, 360], "900 K": [350, 350, 350, 360]}, "b": {"300 K": [96, 96, 96, 100], "600 K": [97, 97, 97, 100], "900 K": [98, 98, 98, 100]}, "c": {"300 K": [140, 140, 140, 160], "600 K": [140, 140, 140, 160], "900 K": [140, 140, 140, 160]}}, "undoped_seebeck_coefficient_microvolt_per_K": {"300 K": 5, "600 K": 11, "900 K": 17}, "undoped_seebeck_coefficient_with_scattering_by_density_of_states_microvolt_per_K": {"300 K": 3, "600 K": 6, "900 K": 10}, "undoped_seebeck_coefficient_by_axis_microvolt_per_K": {"a": {"300 K": 3, "600 K": 7, "900 K": 12}, "b": {"300 K": 3, "600 K": 7, "900 K": 11}, "c": {"300 K": 12, "600 K": 24, "900 K": 34}}, "undoped_conductivity_over_relaxation_time_1e18_per_ohm_m_s": {"300 K": 200, "600 K": 200, "900 K": 190}, "undoped_conductivity_over_relaxation_time_by_axis_1e18_per_ohm_m_s": {"a": {"300 K": 360, "600 K": 350, "900 K": 350}, "b": {"300 K": 96, "600 K": 97, "900 K": 98}, "c": {"300 K": 140, "600 K": 140, "900 K": 140}}, "undoped_carriers_of_each_sign_per_cm3": {"300 K": 3.1e+21, "600 K": 3.1e+21, "900 K": 3.1e+21}, "fermi_level_below_the_valence_band_top_eV": {"300 K": [0.86, 0.86, 0.87, 0.97], "600 K": [0.86, 0.86, 0.87, 0.96], "900 K": [0.86, 0.86, 0.87, 0.96]}, "conductivity_mass_in_electron_masses": {"300 K": [0.61, 0.61, 0.62, 0.7], "600 K": [0.62, 0.62, 0.63, 0.7], "900 K": [0.63, 0.63, 0.64, 0.7]}, "seebeck_mass_in_electron_masses": {"300 K": [0.53, 0.53, 0.5, 0.39], "600 K": [0.55, 0.54, 0.53, 0.5], "900 K": [0.58, 0.58, 0.57, 0.54]}, "highest_power_factor_over_relaxation_time_1e10_W_per_m_K2_s": {"300 K": 0.59, "600 K": 2.4, "900 K": 5.6}, "doping_at_that_power_factor_per_cm3": {"300 K": 1e+17, "600 K": 1e+17, "900 K": 1e+17}, "seebeck_coefficient_at_that_power_factor_microvolt_per_K": {"300 K": 5, "600 K": 11, "900 K": 17}, "overlap_of_these_bands_eV": 2.04}, "structure": {"cell": {"a": 4.424, "b": 10.715, "c": 14.946}, "sites": [["Ca", "4c", 0, 0.1294, 0.25], ["Ca", "8f", 0, 0.4107, 0.1094], ["Ga", "4c", 0, 0.8353, 0.25], ["Ga", "8f", 0, 0.116, 0.0335], ["Ga", "8f", 0, 0.2922, 0.5996]], "relaxed_in": "r²SCAN", "starting_structure": "a calculated one from the Materials Project"}, "ground_state": {"method": "r²SCAN", "program": "dft", "energy_above_hull_meV_per_atom": 0, "magnetic_order": "none"}, "notes_on_the_results": {"notes": ["The bands are r²SCAN's, corrected by a fit to HSE06's own levels at 60 k-points. Near the edges the fit misses a point that is left out of it by about 17 meV, on average.", "The bands have an overlap of 2.04 eV. A narrow gap or an overlap can change much with the method, and these results with it. HSE06 was made self-consistent on a thin k-mesh, which can widen a narrow gap by about 0.05 eV.", "The sums count the calculated bands' states within 1.2 eV of the band edges, with BoltzTraP2's limit on the Fermi function's argument (fd._FD_XMAX) set to 60. For the second set, our script finds the mean squared velocity at each energy in bins of 0.005 meV, on up to eight randomly shifted k-meshes.", "BoltzTraP2 interpolated the bands from 3,013 k-points that symmetry leaves distinct, and misses further points in and around the overlap by about 4 meV. The crystal's lattice planes lie up to 14.9 Å apart, so each k-point near a band edge was put on a line of 16 across the zone, at right angles to those planes. As a check, the sums were repeated with lines of half as many, and with a Fourier series that is smoother from one line to the next, and on a coarser mesh of the interpolated bands, each time with other random shifts. That changes the given tables of Seebeck coefficients and conductivities by 1% or less, with a coefficient's size taken as at least 86 μV/K and at most 500.", "If the real crystal has a gap, even HSE06 may leave it too narrow or closed, since the structure was relaxed without one, which can move the bonds that set it.", "The undoped crystal's own electrons and holes change the coefficient by 10 μV/K or more up to 10²¹ per cm³ at 300 K, up to 10²¹ at 600 K and up to 10²¹ at 900 K, and the second set's often at heavier doping and lower temperature too. Those values hang on the overlap, and on giving electrons and holes the same relaxation time.", "The undoped values hang on the overlap, and the coefficient above all on the assumption that electrons and holes have the same relaxation time.", "The highest power factor is sought among the dopings of 10¹⁷ to 10²¹ per cm³ that give the coefficient the carriers' own sign, and leave the Fermi level within 0.5 eV of the overlap. At 300, 600 and 900 K it is still rising at one of those limits. At 300, 600 and 900 K its coefficient is under 100 μV/K in size, so the carriers' own conduction of heat would leave a poor thermoelectric."]}, "run_times": {"this_property": ["r²SCAN+SOC single point with band energies, 15 runs (16 atoms, 160 k-points): from 38 s (bands at 6 k-points) to 88 s (bands at 64 k-points) on 16 vCPUs (AMD EPYC), summing to 18 min.", "Gaussian-process model of a hybrid's correction to the bands, 5 runs: 1 to 2 s each on 4 vCPUs (Intel Xeon), summing to 8 s.", "HSE06+SOC single point with band energies, 5 runs (16 atoms, 12 k-points, light settings): from 83 s (bands at 9 k-points) to 2.0 min (bands at 12 k-points) on 32 vCPUs (AMD EPYC), summing to 8.8 min.", "r²SCAN+SOC single point with band energies, 31 runs (16 atoms, 160 k-points): from 95 s to 12 min (both of those: bands at 75 k-points) on 16 vCPUs (Intel Xeon), summing to 2.0 h.", "BoltzTraP2, band interpolation and Boltzmann transport, 4 runs (16 atoms, 20 bands): from 52 s (2,038 irreducible k-points) to 1.7 min (3,013 irreducible k-points) on 4 vCPUs, summing to 5.2 min.", "Together these used 42 vCPU-hours."]}}